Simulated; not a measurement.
{"formula": "NbMoPd4", "space_group": "Pmmm", "property": "Bader charges", "method": {"name": "r²SCAN, with Bader's analysis of the density", "program": "our DFT code", "known_error": "In our tests on over 100 crystals, our DFT code's and VASP's mean charges of an element differed by 0.01 e in the median, and by about 0.3 e at most, in perchlorates, where our DFT code's match a calculation with all the electrons."}, "notes": ["Sites are numbered by element in the order of the structure's list, and are given only where an element's atoms differ by 0.05 e or more.", "A Bader charge is not an oxidation state: in a salt it's usually smaller, and in an alloy it also counts how the atoms share the space.", "Our own script averages the atoms' charges, and gives any maximum of the density on a bond between two like atoms of a non-metal or metalloid to those atoms.", "Electrons between the atoms, as in an electride, count as an atom's unless the density has a maximum there."], "structure": {"cell": {"a": 2.778, "b": 3.943, "c": 8.312}, "sites": [["Nb", "1a", 0, 0, 0], ["Mo", "1h", 0.5, 0.5, 0.5], ["Pd", "2q", 0, 0, 0.337], ["Pd", "2t", 0.5, 0.5, 0.1688]], "relaxed_in": "r²SCAN", "starting_structure": "a calculated one from the Open Quantum Materials Database"}, "values": {"mean_charges_e": {"Nb": 1.23, "Mo": 0.85, "Pd": -0.52}, "charges_of_unlike_sites_e": {"Pd1": -0.47, "Pd2": -0.58}, "mean_basin_volumes_Å3": {"Nb": 13.3, "Mo": 13.9, "Pd": 15.9}}, "ground_state": {"method": "r²SCAN", "program": "our DFT code", "energy_above_hull_meV_per_atom": 68, "magnetic_order": "none"}, "run_times": {"this_property": ["Our DFT code, r²SCAN single point with Bader charges (6 atoms, 936 k-points): 44 s on 4 vCPUs (Intel Xeon)."]}}